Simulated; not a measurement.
{"formula": "Fe2Pd5Cu", "space_group": "I4/mmm", "property": "relaxed structure and formation energy", "method": {"name": "r²SCAN", "program": "dft", "known_error": "On magnetic metals in our tests, it missed measured formation enthalpies by 0.08 eV per atom and volumes by 2% on average. Its competing phases and elements may have used any of our builds. Put on one zero, their energies agreed within 0.13 meV per atom in nine of ten, but about one magnetic run in fifty ended in another state."}, "notes": ["A learned potential took the relaxation's first steps, and DFT finished it. No distortion of lower symmetry was looked for, except any that an order of spins or orbitals brings, so the crystal may be unstable against one.", "The hull is built from a list of measured and predicted phases of these elements, in the same method. Most of those were relaxed by a learned potential and then loosely by DFT, which in a few left the potential's cell as it was.", "In our tests the cohesive energies of 22 transition metals missed by 0.4 eV per atom on average, and a compound carries its elements' errors in proportion.", "The states at the Fermi level are averaged over about 0.1 eV.", "A label such as Pd1 counts that element's sites, in the structure's order.", "The formation energy is relative to ferromagnetic bcc Fe, fcc Pd (ferromagnetic in r²SCAN, unlike the real metal; the moments lower that metal by about 10 meV per Pd atom) and fcc Cu.", "Our list of phases has no other structure of this formula, so none was compared.", "r²SCAN puts the magnetic metals Cr, Fe and Co too low in energy beside many of their compounds, so one that has been made can seem unstable, most of all where that element is among its competing phases. In our tests, the formation energies of CoSb, Co₂P, Zr₂Co, HfCo₂, FeGe, FeSi and Cr₃Si lay about 0.1 to 0.2 eV per atom above measured ones, but those of Pt's alloys with Cr or Fe (CrPt₃, FePt, FePt₃ and Fe₃Pt) lay about as far below.", "r²SCAN can give a metal moments that are too large, or that the real one lacks, and can choose the wrong order."], "structure": {"cell": {"a": 5.541, "c": 7.296}, "sites": [["Fe", "4c", 0, 0.5, 0], ["Pd", "2a", 0, 0, 0], ["Pd", "8f", 0.25, 0.25, 0.25], ["Cu", "2b", 0, 0, 0.5]], "relaxed_in": "r²SCAN", "before_relaxation": {"source": "a calculated one from the Alexandria database", "space_group": "I4/mmm", "cell": {"a": 5.547, "c": 7.508}, "sites": [["Fe", "4c", 0, 0.5, 0], ["Pd", "2a", 0, 0, 0], ["Pd", "8f", 0.25, 0.25, 0.25], ["Cu", "2b", 0, 0, 0.5]]}}, "values": {"formation_energy_eV_per_atom": -0.142, "energy_above_hull_meV_per_atom": 21, "cohesive_energy_eV_per_atom": 4.36, "band_gap_eV": 0.0, "states_at_fermi_level_per_eV_per_atom": 0.33, "unenhanced_sommerfeld_coefficient_mJ_per_K2_per_mol_of_atoms": 0.78, "density_g_per_cm3": 10.49, "volume_Å3_per_atom": 14.0, "magnetic_order": "antiferromagnetic", "kind_of_order_is_decided_in_this_method": true, "net_moment_μB_per_formula_unit": 0.0, "dimensions_of_bonding": 3, "is_polar": false, "nearest_neighbours_Å": {"Fe–Pd": 2.68, "Pd–Cu": 2.68, "Pd–Pd": 2.68}, "neighbours": {"Fe": "10 Pd (8 at 2.68 and 2 at 2.77 Å) and 2 Cu at 2.77 Å [cuboctahedron]", "Pd1": "8 Pd at 2.68 Å and 4 Fe at 2.77 Å [cuboctahedron]", "Pd2": "2 Cu at 2.68 Å, 4 Fe at 2.68 Å and 6 Pd (2 at 2.68 and 4 at 2.77 Å) [cuboctahedron]", "Cu": "8 Pd at 2.68 Å and 4 Fe at 2.77 Å [cuboctahedron]"}, "shortest_distances_of_other_pairs_Å": {"Fe–Fe": 3.65}, "lowest_mixture_of_other_formulas": [{"formula": "Fe2Pd6Cu", "space_group": "Fmmm", "share_of_atoms": 0.562, "formation_energy_eV_per_atom": -0.164, "structure_is_from": "Alexandria"}, {"formula": "FePd2Cu", "space_group": "I4/mmm", "share_of_atoms": 0.25, "formation_energy_eV_per_atom": -0.166, "structure_is_by_analogy": true}, {"formula": "FePd2", "space_group": "I4/mmm", "share_of_atoms": 0.188, "formation_energy_eV_per_atom": -0.161, "structure_is_from": "Alexandria"}], "energy_above_that_mixture_meV_per_atom": 21}, "run_times": {"relaxation_and_ground_state": ["The learned potential PET-OMat, first guess at the structure, which DFT may not use (8 atoms): 8 s on 4 vCPUs (AMD EPYC).", "r²SCAN single point, 8 runs: from 8 s (8 atoms, 75 k-points, spin-polarised) to 33 s (16 atoms, 192 k-points, spin-polarised, light settings) on 4 vCPUs (AMD EPYC), summing to 2.7 min.", "r²SCAN single point, 3 runs (16 atoms, spin-polarised): from 17 s (192 k-points, light settings) to 20 s (392 k-points) on 16 vCPUs (AMD EPYC), summing to 54 s.", "r²SCAN relaxation, 3 runs (spin-polarised): from 10 s (8 atoms, 7×7×7 k-mesh, 5 steps) to 21 s (16 atoms, 245 k-points, 6 steps) on 16 vCPUs (AMD EPYC), summing to 48 s.", "r²SCAN single point with band energies (16 atoms, 392 k-points, bands at 100 k-points, spin-polarised): 47 s on 16 vCPUs (AMD EPYC).", "Together these used 51 vCPU-minutes."]}}